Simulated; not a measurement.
{"step": "N2O* → N2* + O*", "covered_by": "Me-amd*, 4 in the cell, or 2.5 a nm²", "abbreviations": {"Me-amd": "N,N'-dimethylacetamidinate, C4H9N2"}, "face": "Ir(111)", "about": "Part of a network of reactions for the thermal atomic layer deposition of Ir on itself. The slab was cut from the crystal at rev-vdW-DF2's lattice (a = 3.859 Å), and is 11.1 Å thick, with its lowest 67% of atoms held. In rev-vdW-DF2's tests of this slab with Cl, CO and an adatom, a finer k-mesh than the energies' moved an energy of adsorption by up to 0.02 eV (1.0%), a wider cell (where the site was the same) by 0.05 eV (2.3%), and more held layers by 0.06 eV (2.9%), where the percentages are of those energies' mean size.", "method": "Plane-wave PAW DFT in our DFT code. rev-vdW-DF2 made the structures and vibrations, from starts that learned potentials proposed, and r²SCAN+rVV10, optB88-vdW and RPBE are single points on those structures. optB88-vdW is close kin to rev-vdW-DF2, so their agreement shows little. RPBE has no dispersion, so it binds large fragments too weakly, to the slab and to each other. A star marks what is adsorbed. Energies are electronic, with no zero-point energy unless they say so. PET-MAD ran with D3 dispersion. The slab is Ir150, with its lowest 100 atoms held, in a cell of 1.61 nm² by 30 Å, with a dipole correction. Its k-mesh is 2×2 shifted for structures and 3×3 shifted for energies, which are extrapolated from a Gaussian smearing of 0.2 eV. Each energy had a search for lower electronic states. rev-vdW-DF2's also tested for a magnet, and the other methods have spin only where it found one. In a bond or a structure the slab's atoms are marked (s) and the layer's (l), and z is from the slab's highest atom under the layer alone. Atoms count as bonded within 1.22 times the sum of their covalent radii plus 0.1 Å, and hollows of different stacking aren't told apart. Wavenumbers are with the slab held still, so by the reduced mass the stretch of a bond to one of its atoms is too low, by up to about half where that atom is much the lighter. The layer is held still too, so the stretch of a heavy atom's bond to one of its light atoms can be several times too low. The layer's copies are spectators, and whatever the equation names is added to them. Every structure has that same count, which stay whole on the slab but are arranged anew, and its energy is taken against the layer alone, as its own search arranged it, which needn't be the lowest way. What is added can squeeze the spectators into the rest of a small cell, which can cost more than on a wide face at this coverage. Only a metal atom that is added, bare or in a complex, may bond to spectators, and not if one of its ligands is their like. Any other bond to one counts as another species, and so as another step. Whether such a layer would form, or last at a process's temperature, isn't tested here. Each reactant and product is at its lowest found, in a cell of its own with the whole layer. But N2O* was sought by landing the free molecule, so a lower form may lie behind a barrier. A path may pass through such a form, and the values still count from the given one.", "the_layer_alone_in_rev-vdW-DF2": {"copies_by_their_bonds": {"N to 1 Ir (×2)": 4}}, "search": "The learned potential PET-MAD began 18 scans and 40 guesses with the bonds half made, tried tops in 64 further arrangements of the spectators, and refined the lowest. DFT tried 3 of its lowest paths, and a lower one may exist. Moves between sites, of the spectators too, are taken to be faster than the step.", "known_errors": ["Against 15 barriers of small molecules on Ru, Rh, Ir and NiAl, derived from measurements (three are those of functionals that match molecular beams, one of them RPBE), the mean absolute error was 0.41 eV (46% of the mean size) in rev-vdW-DF2, 0.50 (55%) in r²SCAN+rVV10, 0.35 (39%) in optB88-vdW and 0.16 (18%) in RPBE. On average rev-vdW-DF2 put the 7 from the gas 0.56 eV (77%) too low, the 5 splittings on the surface 0.29 eV (31%) too low and the 3 recombinations 0.28 eV (22%) too high. In rev-vdW-DF2, 29 differences between them of over 0.2 eV (0.87 on average) were 58% off, and 86% had the right sign. So rev-vdW-DF2 missed our pass mark (0.2 eV and 25%, with differences under 50% off and 85% right in sign). RPBE met it. Trends between faces are barely tested. No measured case had a halogen, a precursor or a large ligand, or was on Mo or a silicide.", "That check is of clean faces. Among spectators only two values were checked, water's binding among O on Ru and CO's barrier to burning among O on Rh (with 0.44 of a layer, against the measured 0.5), and the mean absolute error was 0.18 eV (20% of the mean size) in rev-vdW-DF2, 0.33 (37%) in r²SCAN+rVV10, 0.18 (21%) in optB88-vdW and 0.27 (30%) in RPBE. These are too few for a pass.", "A lower arrangement may exist. A fragment that is no step's reactant has seldom had such a start.", "Of 161 random states and tops on covered faces, a search twice as long from another seed found one lower by over 0.1 eV for 29 (18%), by 1.12 eV at most, and only a higher one for 25. It found one for 1 of the 2 that had none.", "In 14 random cases with no spin in the narrower cells, VASP's r²SCAN+rVV10 gave the saddles' heights over their two ends within 0.008 eV of this program's on average (1.0% of their mean size), and 0.04 eV at worst."], "outcome": "The top is a saddle that was converged on DFT's forces, with a negative curvature along its mode. DFT relaxations from its two sides gave the structures before and after it. Those could stop at 0.05 eV/Å, so either may be a shelf and no true minimum.", "top_above_the_reactants_eV": {"covered": {"rev-vdW-DF2": 0.04, "r²SCAN+rVV10": 0.06, "optB88-vdW": 0.02, "RPBE": 0.05, "range": "0.04 eV, of values near zero (0.04 eV without RPBE)"}, "clean": {"rev-vdW-DF2": 0.03, "r²SCAN+rVV10": 0.05, "optB88-vdW": 0.02, "RPBE": 0.04}}, "top_above_the_free_molecule_eV": {"covered": {"rev-vdW-DF2": -1.02, "r²SCAN+rVV10": -1.19, "optB88-vdW": -1.11, "RPBE": 0.0, "range": "1.19 eV, 143% of their mean size (0.17 eV without RPBE)", "signs": "too near zero to tell"}, "clean": {"rev-vdW-DF2": -0.53, "r²SCAN+rVV10": -0.7, "optB88-vdW": -0.57, "RPBE": 0.29}}, "top_above_the_products_eV": {"covered": {"rev-vdW-DF2": 1.89, "r²SCAN+rVV10": 2.05, "optB88-vdW": 1.91, "RPBE": 1.99, "range": "0.16 eV, 8% of their mean size (0.16 eV without RPBE)"}, "clean": {"rev-vdW-DF2": 2.36, "r²SCAN+rVV10": 2.55, "optB88-vdW": 2.38, "RPBE": 2.38}}, "reaction_energy_eV": {"covered": {"rev-vdW-DF2": -1.85, "r²SCAN+rVV10": -1.99, "optB88-vdW": -1.89, "RPBE": -1.94, "range": "0.14 eV, 7% of their mean size (0.14 eV without RPBE)", "signs": "agree"}, "clean": {"rev-vdW-DF2": -2.32, "r²SCAN+rVV10": -2.5, "optB88-vdW": -2.36, "RPBE": -2.34}}, "rise_of_the_top_from_the_clean_face_eV": {"rev-vdW-DF2": -0.49, "r²SCAN+rVV10": -0.49, "optB88-vdW": -0.54, "RPBE": -0.29, "range": "0.25 eV, 55% of their mean size (0.05 eV without RPBE)", "signs": "agree"}, "entrance": "PET-MAD pressed the molecule through the layer onto the slab and lifted it off in several ways, and DFT relaxed only the highest point of the lowest one or two, with the height of its centre held and springs that keep its bonds from stretching far, which can raise it. A point whose layer then moved by over 0.8 Å is passed over, so the easiest way in may be lower. It lay 3.6 Å from the slab, and at -0.31 eV against the free molecule in rev-vdW-DF2. So no clear barrier over the gas was seen, but the potential may hide one further in.", "rates": {"about": "By transition-state theory, at kT/h over the highest in free energy of the top and the two sides, with no tunnelling, diffusion or count of equivalent paths. Where two fragments meet, a constant is per site, and is to be multiplied by both coverages. The adsorbate's atoms vibrate harmonically on a rigid slab, with imaginary modes and those under 50 cm⁻¹ raised to that, which understates the entropy of what is loosely bound. They leave out the layer's own vibrations and the entropy of its arrangements.", "°C": [200, 300, 400], "forward": {"rev-vdW-DF2_zero_point_change_to_the_top_eV": -0.03, "rev-vdW-DF2_prefactor_over_the_top_at_300_°C_per_s": "9.2e+12", "log10_rate_constant_per_s": {"rev-vdW-DF2": [12.8, 12.9, 12.9], "r²SCAN+rVV10": [12.6, 12.7, 12.8], "optB88-vdW": [13.0, 13.0, 13.1], "RPBE": [12.7, 12.8, 12.8], "range": [0.4, 0.3, 0.3], "range_without_RPBE": [0.4, 0.3, 0.3]}}, "backward": {"rev-vdW-DF2_zero_point_change_to_the_top_eV": -0.04, "rev-vdW-DF2_prefactor_over_the_top_at_300_°C_per_s": "5.1e+12", "log10_rate_constant_per_s": {"rev-vdW-DF2": [-7.0, -3.6, -1.1], "r²SCAN+rVV10": [-8.7, -4.9, -2.3], "optB88-vdW": [-7.2, -3.7, -1.3], "RPBE": [-8.1, -4.5, -1.9], "range": [1.7, 1.3, 1.2], "range_without_RPBE": [1.7, 1.3, 1.2]}}, "from_the_gas": {"about": "Of an ideal gas that is trapped at every collision, and then either leaves or takes this step, on 15 sites a nm². It assumes a free way to where the path begins, which may be a ready hole in the layer, so the real chance may be orders of magnitude lower.", "collisions_per_site_and_s_at_10_Pa": [12000.0, 11000.0, 10000.0], "log10_chance_per_collision_if_the_way_in_is_free": {"rev-vdW-DF2": [0.0, 0.0, 0.0], "r²SCAN+rVV10": [0.0, 0.0, 0.0], "optB88-vdW": [0.0, 0.0, 0.0], "RPBE": [-3.5, -3.5, -3.4], "range": [3.5, 3.5, 3.4], "range_without_RPBE": [0.0, 0.0, 0.0]}}}, "in_rev-vdW-DF2": {"apart": {"N2O*": "N to 1 Ir; O to 1 Ir", "N2*": "N to 1 Ir", "O*": "O to 3 Ir"}, "along_the_path": {"before": {"eV_against_the_top_on_the_structures_mesh": -0.03, "parting_N2–O3_Å": 1.38, "bonded": "N to 1 Ir; O to 1 Ir"}, "top": {"eV_against_the_top_on_the_structures_mesh": 0.0, "parting_N2–O3_Å": 1.55, "bonded": "N to 1 Ir; O to 1 Ir"}, "after": {"eV_against_the_top_on_the_structures_mesh": -1.73, "parting_N2–O3_Å": 3.49, "bonded": "N to 1 Ir; O to 3 Ir"}}, "at_the_top": {"bonds_to_the_slab_Å": {"N1–Ir(s)": [2.0], "O3–Ir(s)": [1.98]}, "own_bonds_Å": {"N1–N2": 1.19, "N2–O3": 1.55}, "bader_charge_e": -0.92, "bader_charges_e": {"N1": -0.33, "N2": 0.02, "O3": -0.61}, "work_function_eV": {"the_layer_alone": 3.1, "with_it": 3.3}, "wavenumbers_cm-1": "397i 117 159 207 375 392 463 658 1620", "to_the_nearest_spectators_Å": ["O3–C(l) 2.63", "O3–H(l) 2.77", "N1–C(l) 2.88"], "structure_Å": "N1 0.00 0.00 1.95; N2 -0.58 -0.78 2.64; O3 -1.47 -1.83 1.93; Ir(s) 0.05 0.28 -0.03; Ir(s) -1.35 -2.02 -0.04; C(l) -1.32 -4.35 2.67; H(l) -4.10 -1.05 2.26; C(l) 0.02 2.78 2.67"}}, "notes": ["Some of the clean face's values are from a cell of another width."], "run_times": ["a search for a fragment's layers with the learned potential PET-MAD (270 atoms): 10,262 s on 16 vCPUs (AMD EPYC).", "anneals by molecular dynamics, and relaxations with a learned potential, and not DFT (210 atoms): 48 s on one shared H100.", "relaxations with a learned potential, and not DFT (210 atoms): 1 s on one shared H100.", "rev-vdW-DF2 relaxation of a slab in our DFT code, 4 runs (210 atoms): 426 to 557 s each on 16 vCPUs (AMD EPYC).", "rev-vdW-DF2 single point on a slab in our DFT code, with a search for lower electronic states, 2 runs (210 to 213 atoms): 1,051 to 1,086 s each on 32 vCPUs (AMD EPYC, Intel Xeon).", "a search for a fragment's poses with the learned potential PET-MAD (153 atoms): 1,184 s on 16 vCPUs (AMD EPYC).", "a search for a step's saddles with the learned potential PET-MAD, 2 runs (153 to 213 atoms): 1,246 to 3,112 s each on 16 vCPUs (AMD EPYC).", "a search for a fragment's poses among spectators with the learned potential PET-MAD (213 atoms): 1,816 s on 16 vCPUs (AMD EPYC).", "rev-vdW-DF2 search for a saddle and its ends in our DFT code, with the learned potential PET-MAD choosing the steps (213 atoms): 3,711 s on 16 vCPUs (Intel Xeon).", "r²SCAN+rVV10 single point on a slab in our DFT code, with a search for lower electronic states, 2 runs (210 to 213 atoms): 458 to 612 s each on 32 vCPUs (AMD EPYC, Intel Xeon).", "optB88-vdW single point on a slab in our DFT code, with a search for lower electronic states, 2 runs (210 to 213 atoms): 139 to 194 s each on 32 vCPUs (AMD EPYC, Intel Xeon).", "RPBE single point on a slab in our DFT code, with a search for lower electronic states, 2 runs (210 to 213 atoms): 123 to 217 s each on 32 vCPUs (AMD EPYC, Intel Xeon).", "rev-vdW-DF2 single point on a slab in our DFT code, with a search for lower electronic states (210 atoms): 254 s on 16 vCPUs (Intel Xeon).", "rev-vdW-DF2 force constants of an adsorbate by finite differences in our DFT code (213 atoms): 1,796 s on 16 vCPUs (Intel Xeon)."]}